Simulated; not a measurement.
{"formula": "Ba3PdAs", "space_group": "P2_1/c", "property": "magnetic ground state among collinear orders", "method": {"name": "r²SCAN+rVV10", "program": "dft", "known_error": "On metals with no moment on V to Ni or in an f shell in our tests, it told rightly whether a magnet has a net moment or is an antiferromagnet in 4 of 7, gave moments to 7 of 18 that have no magnetic order, and made weak magnets' moments several times too large. Its competing phases and elements may have used any of our builds. Put on one zero, their energies agreed within 0.13 meV per atom in nine of ten, but about one magnetic run in fifty ended in another state."}, "notes": ["The moments are spins alone, and a site's is that within a sphere whose radius is about 0.4 of its atom's shortest bond.", "A label such as Ba1 counts that element's sites, in the structure's order.", "The polarisation is averaged over about 0.1 eV."], "caution": "Some of these results are doubtful; see the notes after them.", "values": {"magnetic_order": "ferromagnetic", "kind_of_order_is_decided_in_this_method": false, "net_moment_μB_per_formula_unit": 0.74, "magnetisation_T": 0.048, "site_moments_μB": {"Ba1": 0.05, "Ba2": 0.05, "Ba3": 0.04}, "spin_polarisation_at_fermi_level_percent": 55, "list_of_orders": [{"order": "parallel spins", "energy_meV_per_magnetic_atom": 0}, {"order": "no moments", "energy_meV_per_magnetic_atom": 22}]}, "structure": {"cell": {"a": 9.612, "b": 8.475, "c": 8.983, "beta": 98.77}, "sites": [["Ba", "4e", 0.07, 0.0026, 0.2097], ["Ba", "4e", 0.2896, 0.1304, 0.5939], ["Ba", "4e", 0.3707, 0.7029, 0.4818], ["Pd", "4e", 0.0518, 0.6658, 0.0159], ["As", "4e", 0.4181, 0.0531, 0.2698]], "relaxed_in": "r²SCAN+rVV10", "starting_structure": "a calculated one from the Alexandria database"}, "ground_state": {"method": "r²SCAN+rVV10", "program": "dft", "energy_above_hull_meV_per_atom": 39}, "notes_on_the_results": {"notes": ["By their coarse meshes of k-points, the list's energies can be several meV off.", "The magnetic order is undecided, since a rougher run with opposed spins, which are slight within the atomic spheres, ended near or below parallel spins and wasn't followed up. The values are for the lowest of the other states. DFT often gives a metal weak moments that the real one lacks, so this one's may not be real.", "No state is clearly lower than this one, of those found from ten collinear starts. The list's distances and energies, per Ba, are from rougher runs with fewer k-points, on the structure relaxed from parallel spins. With the two compared states relaxed and with the full k-points, the best other state lies 20 meV per Ba higher. Most of the moment lies outside the spheres of the atoms that count as magnetic, so these energies aren't couplings between those atoms' spins. One rougher run, whose opposed spins are slight within the atomic spheres, ended 2.0 meV per Ba above parallel spins, and isn't counted among the other states. So parallel spins may lead by less or not at all."]}}